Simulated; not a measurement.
{"formula": "CsLiLa2Se4", "space_group": "Cmcm", "property": "electric field gradients and quadrupole couplings", "method": {"name": "r²SCAN+rVV10", "program": "dft", "known_error": "In our tests on 74 crystals, 83 quadrupole couplings of various elements lay typically 10% from the measured ones, and within 25% four times in five, though small ones can be far off."}, "notes": ["The gradients are for atoms at rest. Vzz is the tensor's principal value of largest size. A coupling is the size of eQVzz/h, for the isotope's tabulated quadrupole moment Q (Stone, IAEA, INDC(NDS)-0833, 2021). A site's number counts its element's sites in the structure's order.", "The remaining notes are on the crystal's structure and ground state.", "The gap in r²SCAN+rVV10 is typically 20 to 30% too narrow, by our tests."], "structure": {"cell": {"a": 4.414, "b": 14.864, "c": 15.086}, "sites": [["Cs", "4c", 0, 0.106, 0.25], ["Li", "4c", 0, 0.831, 0.25], ["La", "8f", 0, 0.3662, 0.0595], ["Se", "4a", 0, 0, 0], ["Se", "4c", 0, 0.4167, 0.25], ["Se", "8f", 0, 0.2596, 0.608]], "relaxed_in": "r²SCAN+rVV10", "starting_structure": "a calculated one from the Alexandria database"}, "values": {"sites": {"Cs": {"Vzz_1e21_V_per_m2": -3.17, "asymmetry": 0.21, "isotope": "133Cs", "quadrupole_coupling_size_MHz": 0.263, "highest_NQR_line_MHz": 0.056}, "Li": {"Vzz_1e21_V_per_m2": -0.063, "asymmetry": 0.27, "isotope": "7Li", "quadrupole_coupling_size_MHz": 0.061, "highest_NQR_line_MHz": 0.031}, "La": {"Vzz_1e21_V_per_m2": 2.69, "asymmetry": 0.61, "Vzz_axis": "at 86° to its shortest bond (to Se)", "isotope": "139La", "quadrupole_coupling_size_MHz": 13.4, "highest_NQR_line_MHz": 2.76}, "Se1": {"Vzz_1e21_V_per_m2": 2.71, "asymmetry": 0.25}, "Se2": {"Vzz_1e21_V_per_m2": 1.74, "asymmetry": 0.36}, "Se3": {"Vzz_1e21_V_per_m2": 1.58, "asymmetry": 0.42}}}, "ground_state": {"method": "r²SCAN+rVV10", "program": "dft", "energy_above_hull_meV_per_atom": 0, "magnetic_order": "none"}, "run_times": {"this_property": ["r²SCAN+rVV10 single point with electric field gradients (16 atoms, 80 k-points): 38 s on 16 vCPUs (Intel Xeon)."]}}